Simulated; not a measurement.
{"formula": "ZrCuGe2", "space_group": "P4/nmm", "property": "dilute substitutional solute", "of": {"solute": "Ga"}, "method": {"name": "r²SCAN supercell, relaxed in a fixed cell and corrected for its strain", "program": "dft", "known_error": "In pure non-magnetic metals, plain r²SCAN missed 22 measured heats of solution by 0.13 eV on average and up to 0.5, 32 changes of volume by 0.6 Å³ and up to 3.8, with transition metals' the worst, and 18 bindings with a vacancy by 0.07 eV and up to 0.2, and all three heats at saturation were 0.3 to 0.7 eV too high; no compound was checked."}, "notes": ["One atom of Ga took the place of one of Cu or Ge or Zr in a supercell of 64 atoms that repeats every 10.7 Å, and the atoms were relaxed in the fixed cell. Each of four unlike sites was calculated.", "An element's sites are numbered in the order in which the structure lists them."], "values": {"replaces": "Cu", "heat_of_solution_from_its_element_eV": -0.27, "chemical_potential_of_the_replaced_atom_for_that_heat_from_its_element_eV": -0.12, "heat_of_solution_at_saturation_eV": -0.12, "change_of_volume_Å3_per_solute_atom": 2.2}, "structure": {"origin_choice": 2, "cell": {"a": 3.788, "c": 9.2}, "sites": [["Zr", "2c", 0.25, 0.25, 0.2624], ["Cu", "2a", 0.75, 0.25, 0], ["Ge", "2b", 0.75, 0.25, 0.5], ["Ge", "2c", 0.25, 0.25, 0.8293]], "relaxed_in": "r²SCAN", "starting_structure": "a calculated one from the Materials Project"}, "ground_state": {"method": "r²SCAN", "program": "dft", "energy_above_hull_meV_per_atom": 0, "magnetic_order": "none"}, "notes_on_the_results": {"notes": ["Its heat of solution on Cu is −0.27 eV, counted from α-Ga (space group Cmce), so dissolving it gives off heat. That is for the growth of the host that favours the solute most, with a chemical potential, counted from the element at 0 K, of −0.12 eV for Cu, in equilibrium with solid Zr₂CuGe₄ from the Materials Project. The heat would be 0.05 eV on Ge1, 0.29 eV on Ge2 and 2.35 eV on Zr, in the growth that favours each. So those differences needn't be site preferences. The Ga prefers the site of Cu to that of Ge1 by 0.44 eV where the host is grown poorest in Cu, the site of Cu to that of Ge1 by 0.20 eV where it is poorest in Ge, and the site of Cu to that of Ge1 by 0.32 eV where it is poorest in Zr. At saturation the heat on Cu is −0.12 eV, with chemical potentials, counted from the elements at 0 K, of −0.15 eV for Ga and −0.12 eV for Cu, in equilibrium with elemental Ge, solid Zr₂CuGe₄ from the Materials Project and solid ZrCu₆Ga₆ from Alexandria. That heat depends on how stable solid ZrCu₆Ga₆ really is, for which only a predicted structure was used. With little or no cost even then, it may dissolve far beyond the dilute limit, or form a compound that isn't listed.", "With the Ga on Cu, relaxing moves the nearest atoms: 4 Ge by 0.11 Å outwards; 4 Cu by 0.03 Å inwards. The Ga stays on the site, and as nearest neighbours has 4 Ge at 2.57 Å and 4 Cu at 2.65 Å. By the cell's stress and the host's bulk modulus, each atom of Ga would swell the crystal by 2.2 Å³, or 14% of a mean atom's volume. This state has no moments, and no run started with one on the solute.", "On Ge1 the Ga would change the volume by +0.4 Å³, and has 4 Ge at 2.66 Å and 4 Zr at 2.93 Å. On Ge2 it would change the volume by +1.0 Å³, and has 4 Cu at 2.46 Å and 4 Zr at 2.84 Å. On Zr it would change the volume by +3.0 Å³, and has 8 Ge at 2.87 Å and 4 Cu at 3.11 Å.", "No site between the atoms was calculated. Each cell was relaxed again after the Ga had been pushed 0.3 Å off its place, so that no symmetry could hold it. That gained no more than 0.02 eV. A lower form may still have been missed. Zero-point motion and the entropy of vibrations are left out."]}, "run_times": {"this_property": ["Choice of a supercell: 4 s on 16 vCPUs (AMD EPYC).", "r²SCAN single point, 3 runs (8 atoms, 1,024 k-points): 16 to 18 s each on 4 vCPUs (AMD EPYC), summing to 52 s.", "r²SCAN single point, 8 runs (64 atoms): from 36 s (16 k-points, spin-polarised) to 1.8 min (128 k-points) on 16 vCPUs (AMD EPYC), summing to 9.7 min.", "r²SCAN relaxation in a fixed cell, 12 runs (64 atoms, 16 k-points): from 27 s (4 steps) to 93 s (6 steps) on 16 vCPUs (AMD EPYC), summing to 10 min.", "Together these used 5.3 vCPU-hours.", "Its runs, timed or not, include those on the perfect crystal, but not any shared ones behind its elements' energies and its competing phases."]}}